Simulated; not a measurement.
{"formula": "La3CoCu", "space_group": "P-1", "property": "relaxed structure and formation energy", "method": {"name": "r²SCAN", "program": "dft", "known_error": "On alloys and other crystals with few anions or none in our tests, it missed measured formation enthalpies by 0.05 eV per atom and volumes by 1.5% on average. Its competing phases and elements may have used any of our builds. Put on one zero, their energies agreed within 0.13 meV per atom in nine of ten, but about one magnetic run in fifty ended in another state."}, "notes": ["A learned potential took the relaxation's first steps, and DFT finished it. No distortion of lower symmetry was looked for, except any that an order of spins or orbitals brings, so the crystal may be unstable against one.", "The hull is built from a list of measured and predicted phases of these elements, in the same method. Most of those were relaxed by a learned potential and then loosely by DFT, which in a few left the potential's cell as it was.", "In our tests the cohesive energies of 22 transition metals missed by 0.4 eV per atom on average, and a compound carries its elements' errors in proportion.", "The states at the Fermi level are averaged over about 0.1 eV.", "A label such as La1 counts that element's sites, in the structure's order.", "The formation energy is relative to double hcp La, ferromagnetic fcc Co (lower in r²SCAN than its usual form) and fcc Cu.", "Our list of phases has no other structure of this formula, so none was compared.", "r²SCAN puts the magnetic metals Cr, Fe and Co too low in energy beside many of their compounds, so one that has been made can seem unstable, most of all where that element is among its competing phases. In our tests, the formation energies of CoSb, Co₂P, Zr₂Co, HfCo₂, FeGe, FeSi and Cr₃Si lay about 0.1 to 0.2 eV per atom above measured ones, but those of Pt's alloys with Cr or Fe (CrPt₃, FePt, FePt₃ and Fe₃Pt) lay about as far below."], "values": {"formation_energy_eV_per_atom": -0.035, "energy_above_hull_meV_per_atom": 65, "cohesive_energy_eV_per_atom": 4.12, "band_gap_eV": 0.0, "states_at_fermi_level_per_eV_per_atom": 0.89, "unenhanced_sommerfeld_coefficient_mJ_per_K2_per_mol_of_atoms": 2.11, "density_g_per_cm3": 6.58, "volume_Å3_per_atom": 27.19, "magnetic_order": "none", "dimensions_of_bonding": 3, "is_polar": false, "nearest_neighbours_Å": {"La–Co": 2.41, "Cu–Cu": 2.57}, "neighbours": {"La1": "2 Co at 2.41 and 3.10 Å, 2 Cu at 2.90 and 3.20 Å and 7 La at 3.43 to 3.95 Å", "La2": "1 Co at 2.60 Å, 2 Cu at 3.02 and 3.14 Å and 7 La at 3.43 to 4.05 Å [1 more Co at 3.44 Å]", "La3": "3 Co (1 at 2.75, 1 at 3.22 and 1 at 3.33 Å), 2 Cu at 2.89 and 3.26 Å and 8 La at 3.71 to 3.97 Å", "Co": "6 La (3 at 2.41 to 2.75 and 3 at 3.10 to 3.33 Å) and 1 Co at 2.49 Å", "Cu": "1 Cu at 2.57 Å and 6 La at 2.89 to 3.26 Å"}, "lowest_mixture_of_other_formulas": [{"formula": "LaCu", "space_group": "Pnma", "share_of_atoms": 0.4, "formation_energy_eV_per_atom": -0.162, "structure_is_from": "the Materials Project"}, {"formula": "La4Co", "space_group": "I4_1/amd", "share_of_atoms": 0.333, "formation_energy_eV_per_atom": -0.05, "structure_is_from": "Alexandria"}, {"formula": "LaCo", "space_group": "P6_3/mmc", "share_of_atoms": 0.267, "formation_energy_eV_per_atom": -0.07, "structure_is_from": "our own calculations"}], "energy_above_that_mixture_meV_per_atom": 65}, "structure": {"cell": {"a": 6.465, "b": 6.263, "c": 7.709, "alpha": 88.36, "beta": 73.94, "gamma": 65.63}, "sites": [["La", "2i", -0.0229, 0.0423, 0.2812], ["La", "2i", 0.3254, 0.2346, 0.8464], ["La", "2i", 0.3345, 0.4217, 0.3608], ["Co", "2i", 0.3685, 0.9123, 0.4739], ["Cu", "2i", 0.3162, 0.6828, 0.9897]], "relaxed_in": "r²SCAN", "before_relaxation": {"source": "a calculated one from the Alexandria database", "space_group": "P-1", "cell": {"a": 6.335, "b": 6.374, "c": 7.602, "alpha": 88.8, "beta": 79.73, "gamma": 63.28}, "sites": [["La", "2i", 0.0074, 0.086, 0.2803], ["La", "2i", 0.308, 0.2279, 0.8339], ["La", "2i", 0.3264, 0.4321, 0.3537], ["Co", "2i", 0.37, 0.9061, 0.4697], ["Cu", "2i", 0.3081, 0.6891, 0.9945]]}}, "notes_on_the_results": {"notes": ["No lower state came from starting with parallel or opposed spins."]}, "run_times": {"relaxation_and_ground_state": ["The learned potential PET-OMat, first guess at the structure, which DFT may not use (10 atoms): 10 s on 4 vCPUs (Intel Xeon).", "r²SCAN single point, 2 runs (10 atoms): 61 s (336 k-points) and 65 s (48 k-points, spin-polarised) on 4 vCPUs (Intel Xeon 6975P-C).", "r²SCAN relaxation (10 atoms, 168 k-points, 11 steps): 5.8 min on 4 vCPUs (Intel Xeon Platinum 8488C).", "r²SCAN single point, 11 runs (light settings): from 12 s (10 atoms, 192 k-points) to 2.9 min (20 atoms, 96 k-points, spin-polarised) on 16 vCPUs, summing to 12 min.", "r²SCAN single point with band energies (10 atoms, 180 k-points, bands at 454 k-points): 72 s on 4 vCPUs (AMD EPYC).", "Together these used 3.7 vCPU-hours."]}}